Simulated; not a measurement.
{"material": "amorphous SiO₂/largely crystalline HfO₂ with an oxide layer of 75% V and 25% Ti", "family": "dipole layers between amorphous silica and largely crystalline hafnia", "design": {"dopant": "V", "codopant": "Ti", "share": 25}, "added_cations_1e14_per_cm2": {"Ti": 1.81, "V": 5.44}, "method": "Learned potentials made this structure. NEP89 quenched the two films, and PET-MAD relaxed them, and then, with every mass set to 25 u, melted the middle of the stack at 5000 K, held it at 3200 K for 4.5 ps, cooled it to 1400 K in 9 ps and then to 100 K, and relaxed it. r²SCAN at 500 eV (PAW, Γ point, dipole correction) then relaxed it for up to 12 steps, towards 0.12 eV/Å. Atoms tagged 0 stayed where the potentials put them, and those tagged 2 moved as one body. The undoped stacks' and crystalline oxides' values were calculated beforehand in the DFT code, with the same PAW files. A threshold shift is the vacuum step of a blank, which is the same stack with a layer of HfO₂, less this stack's.", "check_against_measurements": "This method missed its check: for six elements, differences between mean shifts were 0.32 V off, where 0.25 was allowed and predicting no change gives 0.44. That supports a large change's direction, and not its size. The other quantities are unchecked. Measured with Ti alone, in other stacks: about +0.25 V for 1 nm of its oxide (Maeng et al., Applied Physics Letters 96, 082905, 2010). No measured shift was compared for V.", "limits": "There is no silicon channel, gate metal or fixed charge, and the layer was put at the interface by hand. The potentials have no explicit long-range electrostatics. PET-MAD's energies favour large dipoles more than r²SCAN's do, so it probably exaggerates differences between layers. The slab's free faces can set its gap. The melt's height is fixed by an assumed volume for each oxide, which the added thickness mostly repeats.", "note": "This is one small glass. Its step scatters from glass to glass by 0.6 to 1.2 V, depending on the layer, so only the mean of many is a prediction. A state's shares are as the DFT code divides it among the atoms, and another division would give other shares.", "zero_of_the_shifts": "The blank only adds HfO₂ to HfO₂, which should shift nothing, yet its vacuum step lies 0.26 ± 0.05 V from that of the stack with no layer, for an unknown cause. So the zero of these shifts is unsure by about that much, and those from the blank were mostly more negative than the measured ones. This layer's mean shift is negative from the blank and positive from the stack with no layer, so the calculation doesn't show which way it moves a threshold.", "threshold_shift_of_all_cells_V": {"mean": -0.222, "standard_error": 0.061, "cells": 125, "mean_from_the_stack_with_no_layer": 0.061}, "r2SCAN": {"vacuum_step_hafnia_less_silica_eV": -1.462, "slab_gap_eV": 2.131, "highest_filled_state_shares": {"O": 0.94, "Si": 0.0, "Hf": 0.05, "V": 0.01, "Ti": 0.0}, "lowest_empty_state_shares": {"O": 0.27, "Si": 0.01, "Hf": 0.0, "V": 0.72, "Ti": 0.0}, "threshold_shift_V": -0.215, "largest_force_left_eV_per_angstrom": 0.099, "dopants": {"Ti": {"effective_coordination_number": 4.32, "oxygen_bond_angstrom": 1.862, "share_of_its_oxygens_on_Si": 0.44, "share_of_its_oxygens_on_Hf": 0.0}, "V": {"effective_coordination_number": 3.96, "oxygen_bond_angstrom": 1.719, "share_of_its_oxygens_on_Si": 0.26, "share_of_its_oxygens_on_Hf": 0.35}}, "Si_O_Si_bridges": 43, "oxygens_on_one_Si": 10, "O_O_bonds": 0}, "structure_from_the_learned_potentials": {"cell_angstrom": [10.5, 10.5, 30.0], "elements": "O O O O Si O O Si Si Si O O Si O O O O Si Si O O O O O Si Si O Si O O O O O Si Si Si O Si Si Si Si O O O O O O Si O O O O O O O O O O Si Si Si O O Si O O Si O O O Si O O O Hf O O Hf O O O Hf O O Hf O Hf Hf O O O O Hf Hf Hf O O O Hf Hf O O O O O O O Hf Hf Hf Hf O O Hf Hf O O O O Hf O O Hf Hf O Hf O Hf O O O Hf O O O O O O Hf O O O O O O O O O O O O O V Ti V V O O O O O V O Ti O V O V O O O", "tags": "010010111110011101101110100110101000000001110010011010100001000001101110212112121222212221121112211222222211111112221111121121121212121222221211111111111111111111111111111", "positions_angstrom": [[6.782, 2.084, 7.562], [9.713, 8.085, 10.724], [2.41, 1.189, 8.36], [6.141, 0.869, 5.323], [1.515, 5.591, 12.04], [6.708, 7.78, 6.591], [5.165, 7.239, 12.207], [10.297, 1.911, 11.002], [10.166, 4.837, 9.81], [5.48, 7.479, 10.642], [3.058, 5.146, 12.14], [4.824, 8.987, 5.444], [7.979, 6.825, 7.009], [5.342, 0.333, 12.49], [4.795, 6.311, 9.729], [0.998, 5.347, 10.545], [10.348, 5.186, 8.244], [2.325, 0.499, 9.802], [8.556, 7.233, 9.932], [9.706, 1.882, 7.965], [1.272, 1.405, 10.614], [9.599, 7.61, 13.342], [8.859, 5.673, 10.253], [5.014, 4.557, 7.76], [5.1, 0.054, 10.903], [10.426, 5.354, 6.629], [1.465, 5.712, 6.177], [1.177, 3.854, 14.395], [2.035, 9.428, 9.461], [2.702, 5.34, 8.455], [9.945, 3.336, 10.354], [10.083, 3.88, 6.073], [10.204, 1.762, 12.607], [9.359, 0.531, 8.799], [7.016, 2.098, 5.95], [4.957, 0.007, 6.051], [5.346, 5.989, 5.501], [6.513, 0.741, 8.42], [1.21, 9.049, 8.083], [5.143, 7.518, 6.111], [9.977, 2.309, 6.419], [7.089, 7.505, 10.495], [1.319, 7.192, 12.27], [5.964, 6.854, 21.097], [9.336, 6.486, 6.134], [7.905, 10.429, 8.438], [3.641, 0.657, 10.648], [2.366, 6.455, 7.328], [0.948, 1.643, 6.084], [5.041, 9.015, 10.379], [6.093, 0.937, 9.964], [7.331, 5.355, 7.198], [8.69, 0.718, 16.839], [8.602, 1.874, 5.61], [4.165, 3.786, 10.246], [1.222, 7.476, 7.873], [6.362, 3.542, 5.55], [3.753, 7.246, 6.974], [2.174, 0.802, 6.764], [5.684, 6.089, 13.2], [5.979, 4.816, 6.479], [10.334, 9.829, 8.358], [5.356, 10.391, 7.648], [4.13, 4.898, 9.076], [1.809, 9.721, 6.736], [5.608, 4.679, 12.385], [4.2, 4.009, 11.886], [3.577, 0.885, 5.943], [9.275, 0.849, 10.362], [7.143, 6.462, 13.836], [0.038, 8.197, 12.132], [8.545, 7.534, 8.329], [7.566, 5.54, 22.851], [2.495, 4.662, 14.844], [2.315, 6.659, 23.147], [2.451, 6.978, 21.043], [9.287, 4.088, 20.753], [9.317, 1.408, 23.149], [1.958, 9.584, 20.815], [7.564, 8.066, 22.659], [1.88, 5.57, 17.189], [4.065, 4.076, 24.247], [4.056, 2.819, 22.664], [5.815, 8.032, 24.61], [2.314, 1.411, 23.149], [7.382, 4.423, 19.034], [5.817, 6.658, 23.142], [4.064, 9.325, 24.245], [2.318, 5.225, 24.677], [9.596, 5.827, 17.322], [8.521, 8.643, 15.712], [0.562, 8.066, 22.661], [7.546, 8.295, 20.494], [1.942, 10.248, 18.742], [4.178, 2.932, 20.474], [5.818, 5.224, 24.671], [0.563, 2.817, 22.666], [3.651, 7.531, 16.413], [5.836, 0.298, 19.099], [5.816, 1.408, 23.147], [9.316, 2.781, 24.619], [2.312, 8.033, 24.617], [5.815, 10.472, 24.674], [2.316, 10.474, 24.675], [4.064, 0.294, 22.855], [7.564, 2.816, 22.663], [7.467, 6.886, 19.062], [9.073, 5.593, 19.374], [7.484, 3.011, 20.526], [0.364, 2.739, 20.437], [3.863, 8.64, 20.637], [10.366, 9.584, 17.701], [9.502, 9.328, 20.357], [0.565, 9.321, 24.246], [7.566, 9.321, 24.244], [9.316, 10.471, 24.676], [2.685, 10.161, 16.875], [4.34, 7.272, 19.149], [5.779, 9.408, 20.678], [9.094, 0.359, 19.044], [9.189, 6.905, 21.019], [7.566, 0.291, 22.857], [2.538, 6.3, 18.996], [5.75, 5.686, 19.54], [9.314, 8.03, 24.613], [0.571, 8.028, 20.585], [2.303, 2.266, 20.864], [7.567, 4.074, 24.244], [5.748, 1.614, 20.946], [9.314, 5.224, 24.673], [5.785, 4.159, 20.903], [0.566, 4.073, 24.25], [0.531, 1.188, 19.091], [5.814, 2.784, 24.615], [3.732, 4.715, 19.543], [0.566, 0.29, 22.856], [0.567, 5.538, 22.857], [2.314, 2.783, 24.621], [9.317, 6.657, 23.144], [4.057, 8.068, 22.661], [9.272, 1.55, 20.927], [4.064, 5.542, 22.856], [7.498, 1.639, 19.044], [0.569, 6.182, 19.564], [4.498, 1.966, 15.446], [2.506, 0.341, 13.293], [4.377, 9.833, 14.796], [7.403, 9.113, 13.268], [0.104, 3.778, 18.571], [3.82, 10.371, 19.425], [0.662, 4.628, 13.06], [0.066, 4.014, 15.611], [9.554, 9.957, 16.247], [4.188, 1.078, 13.695], [4.062, 9.282, 16.329], [0.335, 4.738, 17.155], [7.5, 9.611, 18.9], [5.337, 9.836, 17.314], [1.408, 2.27, 14.302], [1.817, 8.241, 18.796], [4.737, 6.038, 14.486], [4.106, 2.788, 16.929], [4.777, 2.2, 18.527], [3.608, 5.741, 15.799], [3.971, 2.66, 12.736], [8.073, 7.956, 14.082], [4.547, 4.54, 16.862], [0.847, 0.699, 13.517], [0.387, 9.731, 12.486], [2.526, 2.716, 17.161], [0.166, 10.488, 14.989]]}, "structure_after_r2SCAN": {"cell_angstrom": [10.5, 10.5, 30.0], "elements": "O O O O Si O O Si Si Si O O Si O O O O Si Si O O O O O Si Si O Si O O O O O Si Si Si O Si Si Si Si O O O O O O Si O O O O O O O O O O Si Si Si O O Si O O Si O O O Si O O O Hf O O Hf O O O Hf O O Hf O Hf Hf O O O O Hf Hf Hf O O O Hf Hf O O O O O O O Hf Hf Hf Hf O O Hf Hf O O O O Hf O O Hf Hf O Hf O Hf O O O Hf O O O O O O Hf O O O O O O O O O O O O O V Ti V V O O O O O V O Ti O V O V O O O", "tags": "010010111110011101101110100110101000000001110010011010100001000001101110212112121222212221121112211222222211111112221111121121121212121222221211111111111111111111111111111", "positions_angstrom": [[6.782, 2.084, 7.562], [9.667, 8.119, 10.73], [2.41, 1.189, 8.36], [6.141, 0.869, 5.323], [1.483, 5.653, 12.03], [6.708, 7.78, 6.591], [5.136, 7.179, 12.248], [10.272, 1.929, 10.981], [10.158, 4.859, 9.807], [5.455, 7.467, 10.686], [3.022, 5.205, 12.152], [4.824, 8.987, 5.444], [7.979, 6.825, 7.009], [5.253, 0.4, 12.533], [4.775, 6.313, 9.746], [0.987, 5.383, 10.535], [10.348, 5.186, 8.244], [2.308, 0.503, 9.804], [8.53, 7.246, 9.934], [9.706, 1.882, 7.965], [1.245, 1.403, 10.614], [9.568, 7.584, 13.341], [8.853, 5.69, 10.258], [5.014, 4.557, 7.76], [5.074, 0.069, 10.942], [10.426, 5.354, 6.629], [1.465, 5.712, 6.177], [1.042, 3.916, 14.398], [2.028, 9.429, 9.464], [2.702, 5.34, 8.455], [9.944, 3.354, 10.334], [10.083, 3.88, 6.073], [10.122, 1.809, 12.584], [9.359, 0.531, 8.799], [7.016, 2.098, 5.95], [4.957, 0.007, 6.051], [5.346, 5.989, 5.501], [6.513, 0.741, 8.42], [1.21, 9.049, 8.083], [5.143, 7.518, 6.111], [9.977, 2.309, 6.419], [7.057, 7.492, 10.49], [1.294, 7.257, 12.244], [5.435, 6.748, 21.063], [9.336, 6.486, 6.134], [7.905, 10.429, 8.438], [3.62, 0.67, 10.65], [2.366, 6.455, 7.328], [0.948, 1.643, 6.084], [5.013, 9.011, 10.474], [6.079, 0.914, 9.972], [7.331, 5.355, 7.198], [8.307, 0.673, 16.83], [8.602, 1.874, 5.61], [4.121, 3.795, 10.257], [1.222, 7.476, 7.873], [6.362, 3.542, 5.55], [3.753, 7.246, 6.974], [2.174, 0.802, 6.764], [5.637, 6.022, 13.247], [5.979, 4.816, 6.479], [10.334, 9.829, 8.358], [5.356, 10.391, 7.648], [4.13, 4.898, 9.076], [1.809, 9.721, 6.736], [5.55, 4.623, 12.422], [4.12, 4.027, 11.893], [3.577, 0.885, 5.943], [9.256, 0.857, 10.356], [7.12, 6.388, 13.826], [-0.014, 8.232, 12.141], [8.545, 7.534, 8.329], [7.037, 5.465, 22.838], [2.369, 4.695, 14.891], [1.785, 6.584, 23.135], [1.923, 6.889, 21.045], [8.806, 4.007, 20.678], [8.787, 1.332, 23.136], [1.441, 9.519, 20.811], [7.035, 7.991, 22.646], [1.439, 5.609, 17.156], [3.535, 4.0, 24.235], [3.527, 2.744, 22.652], [5.286, 7.956, 24.598], [1.785, 1.335, 23.136], [6.888, 4.331, 19.006], [5.287, 6.582, 23.13], [3.535, 9.249, 24.232], [1.788, 5.15, 24.664], [9.117, 5.709, 17.285], [8.29, 8.673, 15.611], [0.032, 7.99, 22.648], [7.019, 8.189, 20.481], [1.468, 10.176, 18.727], [3.656, 2.837, 20.491], [5.289, 5.148, 24.658], [0.034, 2.741, 22.653], [3.326, 7.584, 16.256], [5.353, 0.233, 19.156], [5.287, 1.333, 23.134], [8.786, 2.705, 24.606], [1.783, 7.957, 24.604], [5.286, 10.397, 24.661], [1.787, 10.399, 24.662], [3.535, 0.218, 22.842], [7.035, 2.74, 22.65], [6.94, 6.8, 19.029], [8.557, 5.527, 19.323], [6.991, 2.935, 20.504], [-0.125, 2.645, 20.419], [3.34, 8.544, 20.605], [9.992, 9.529, 17.674], [9.0, 9.24, 20.326], [0.036, 9.246, 24.233], [7.036, 9.245, 24.231], [8.787, 10.395, 24.663], [2.289, 10.159, 16.864], [3.817, 7.151, 19.112], [5.259, 9.304, 20.681], [8.604, 0.275, 19.019], [8.658, 6.819, 21.002], [7.036, 0.216, 22.844], [2.021, 6.186, 19.03], [5.23, 5.575, 19.482], [8.785, 7.954, 24.601], [0.057, 7.972, 20.58], [1.792, 2.141, 20.882], [7.038, 3.999, 24.231], [5.252, 1.529, 20.951], [8.785, 5.148, 24.66], [5.273, 4.067, 20.858], [0.036, 3.997, 24.237], [0.035, 1.106, 19.087], [5.285, 2.708, 24.602], [3.138, 4.588, 19.609], [0.036, 0.214, 22.843], [0.038, 5.463, 22.844], [1.785, 2.708, 24.608], [8.788, 6.582, 23.131], [3.527, 7.993, 22.648], [8.76, 1.475, 20.913], [3.535, 5.467, 22.843], [7.015, 1.562, 19.031], [0.03, 6.17, 19.51], [4.272, 2.089, 15.508], [2.364, 0.394, 13.307], [4.162, 9.96, 14.825], [7.337, 9.006, 13.084], [-0.196, 3.711, 18.539], [3.333, 10.314, 19.437], [0.61, 4.704, 13.043], [-0.148, 4.063, 15.53], [9.266, 9.993, 16.204], [4.034, 1.128, 13.711], [3.686, 9.333, 16.296], [-0.051, 4.712, 17.134], [6.999, 9.538, 18.921], [4.904, 9.778, 17.366], [1.28, 2.329, 14.312], [1.408, 8.18, 18.815], [4.736, 5.962, 14.577], [3.789, 2.874, 16.965], [4.327, 2.156, 18.542], [3.473, 5.797, 15.808], [3.812, 2.703, 12.748], [8.0, 7.912, 13.995], [4.246, 4.68, 17.089], [0.702, 0.762, 13.551], [0.276, 9.764, 12.536], [2.2, 2.799, 17.077], [-0.099, 10.619, 15.014]]}, "run_times": ["melt and quench of 2 cells with the learned potential PET-MAD, 64 runs (171 atoms): 2,806 to 5,474 s each on 4 vCPUs (AMD EPYC, Intel Xeon).", "r²SCAN relaxation, 127 runs (171 atoms): 115 to 875 s each on 16 vCPUs (AMD EPYC, Intel Xeon).", "HSE06 single point, 4 runs (171 atoms): 516 to 1,240 s each on 16 vCPUs (AMD EPYC, Intel Xeon)."]}